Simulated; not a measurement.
{"formula": "BaTeO3", "space_group": "P2_1/m", "property": "Bader charges", "method": {"name": "r²SCAN, with Bader's analysis of the density", "program": "our DFT code", "known_error": "In our tests on over 100 crystals, our DFT code's and VASP's mean charges of an element differed by 0.01 e in the median, and by about 0.3 e at most, in perchlorates, where our DFT code's match a calculation with all the electrons."}, "notes": ["A Bader charge is not an oxidation state: in a salt it's usually smaller, and in an alloy it also counts how the atoms share the space.", "Our own script averages the atoms' charges, and gives any maximum of the density on a bond between two like atoms of a non-metal or metalloid to those atoms.", "The values leave out spin–orbit coupling.", "The remaining notes are on the crystal's structure and ground state.", "The gap in r²SCAN is typically 20 to 30% too narrow, by our tests."], "structure": {"cell": {"a": 4.636, "b": 5.939, "c": 7.103, "beta": 106.33}, "sites": [["Ba", "2e", 0.1607, 0.25, 0.3108], ["Te", "2e", 0.4292, 0.25, 0.8507], ["O", "2e", 0.8456, 0.25, 0.8875], ["O", "4f", 0.3224, 0.0124, 0.6721]], "relaxed_in": "r²SCAN", "starting_structure": "a measured one from the Crystallography Open Database"}, "values": {"mean_charges_e": {"Ba": 1.66, "Te": 2.21, "O": -1.29}, "mean_basin_volumes_Å3": {"Ba": 24.6, "Te": 18.4, "O": 16.9}}, "ground_state": {"method": "r²SCAN", "program": "our DFT code", "energy_above_hull_meV_per_atom": 0, "magnetic_order": "none"}, "run_times": {"this_property": ["Our DFT code, r²SCAN single point with Bader charges (10 atoms, 192 k-points): 15 s on 4 vCPUs (AMD EPYC)."]}}